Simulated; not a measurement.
{"formula": "Mg14InSn", "space_group": "P4/mmm", "property": "orbital make-up of the electronic states", "method": {"name": "r²SCAN, with Löwdin's projections of the states", "program": "our DFT code", "known_error": "In our tests on 61 crystals, our DFT code and VASP agreed within 0.05 eV on a centre and 1 point on a share nine times in ten, but another choice of orbitals often changes a share by 10 to 60% of itself, and typically moves a centre by 0.1 eV, or by 0.3 for an early metal's d and 0.7 for a metal's p."}, "notes": ["Our DFT code projects the states on free atoms' orbitals, made orthogonal by Löwdin's method, and our own script averages over energy, so counts and shares are approximate.", "A shell's centre is the mean energy of the middle 80% of its filled states, over all its element's atoms, and its marks are the means around their 10% and 90% points. Its count includes its share of the bonds, so a formally empty shell has one too.", "Energies are from the Fermi level, and states are counted down to −17 eV. A shell may have gaps between its marks, so its centre is a mean and needn't be a level. Weight in a distant band can pull a mark far out, and the centre too.", "Densities of states are of both spins, and are converged to about 5%, except beside narrow peaks and in dips. Those at the Fermi level are averaged over about 0.1 eV, so beside a steep edge they take in its tail.", "These states are calculated without spin–orbit coupling, which would split In 5p and Sn 5p."], "caution": "Some of these results are doubtful; see the notes after them.", "values": {"filled_shells": {"In 5s": {"electrons_per_atom": 1.7, "centre_eV": -5.71, "lower_mark_eV": -7.3, "upper_mark_eV": -2.2}, "In 5p": {"electrons_per_atom": 3.7, "centre_eV": -2.52, "lower_mark_eV": -5.1, "upper_mark_eV": -0.6}, "Sn 5s": {"electrons_per_atom": 1.8, "centre_eV": -7.48, "lower_mark_eV": -8.8, "upper_mark_eV": -3.0}, "Sn 5p": {"electrons_per_atom": 4.2, "centre_eV": -2.78, "lower_mark_eV": -5.1, "upper_mark_eV": -0.7}}, "states_at_the_fermi_level_per_eV_per_atom": 0.34, "mean_states_per_eV_per_atom_in_ranges_from_the_fermi_level": {"−1.5 to 0 eV": 0.38, "−0.3 to 0 eV": 0.39, "0 to 0.3 eV": 0.38, "0 to 1.5 eV": 0.4}, "shares_at_the_fermi_level_percent": {"In 5p": 9, "Sn 5p": 9, "In 5s": 1, "Sn 5s": 1, "the rest": 81}, "states_at_the_fermi_level_per_eV_per_atom_of_its_element": {"In 5s": 0.052, "In 5p": 0.51, "Sn 5s": 0.03, "Sn 5p": 0.48}}, "structure": {"cell": {"a": 6.31, "c": 9.035}, "sites": [["Mg", "1a", 0, 0, 0], ["Mg", "1c", 0.5, 0.5, 0], ["Mg", "2e", 0, 0.5, 0.5], ["Mg", "2f", 0, 0.5, 0], ["Mg", "8r", 0.2494, 0.2494, 0.2535], ["In", "1b", 0, 0, 0.5], ["Sn", "1d", 0.5, 0.5, 0.5]], "relaxed_in": "r²SCAN", "starting_structure": "a calculated one from the Alexandria database"}, "ground_state": {"method": "r²SCAN", "program": "our DFT code", "energy_above_hull_meV_per_atom": 29, "magnetic_order": "none"}, "notes_on_the_results": {"notes": ["Within 1.5 eV of the Fermi level the density of states, per eV and atom and averaged over about 0.1 eV, is highest (0.43) at +0.95 eV. Within 1.5 eV of the Fermi level it is lowest (0.34) at the Fermi level.", "The rest of the states lies in shells that aren't named, such as most elements' outer s, or in no orbital, as between the atoms. At the Fermi level it is so large that the named shells are a poor description. Most metals' empty p shells aren't projected on, so their neighbours' counts and shares take in part of that weight."]}, "run_times": {"this_property": ["Our DFT code, r²SCAN single point with density of states (16 atoms, 144 k-points, 968-point k-mesh for the density of states): 27 s on 16 vCPUs (AMD EPYC)."]}}